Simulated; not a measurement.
{"formula": "PdPt6Ge", "space_group": "Fmmm", "property": "Bader charges", "method": {"name": "r²SCAN, with Bader's analysis of the density", "program": "our DFT code", "known_error": "In our tests on over 100 crystals, our DFT code's and VASP's mean charges of an element differed by 0.01 e in the median, and by about 0.3 e at most, in perchlorates, where our DFT code's match a calculation with all the electrons."}, "notes": ["Sites are numbered by element in the order of the structure's list, and are given only where an element's atoms differ by 0.05 e or more.", "A Bader charge is not an oxidation state: in a salt it's usually smaller, and in an alloy it also counts how the atoms share the space.", "Our own script averages the atoms' charges, and gives any maximum of the density on a bond between two like atoms of a non-metal or metalloid to those atoms.", "Electrons between the atoms, as in an electride, count as an atom's unless the density has a maximum there.", "The values leave out spin–orbit coupling."], "structure": {"cell": {"a": 5.488, "b": 7.474, "c": 11.875}, "sites": [["Pd", "4a", 0, 0, 0], ["Pt", "8i", 0, 0, 0.2462], ["Pt", "16j", 0.25, 0.25, 0.1219], ["Ge", "4b", 0, 0, 0.5]], "relaxed_in": "r²SCAN", "starting_structure": "a calculated one from the Alexandria database"}, "values": {"mean_charges_e": {"Pd": 0.08, "Pt": -0.14, "Ge": 0.75}, "charges_of_unlike_sites_e": {"Pt1": -0.07, "Pt2": -0.17}, "mean_basin_volumes_Å3": {"Pd": 13.7, "Pt": 16.0, "Ge": 12.2}}, "ground_state": {"method": "r²SCAN", "program": "our DFT code", "energy_above_hull_meV_per_atom": 73, "magnetic_order": "none"}, "run_times": {"this_property": ["Our DFT code, r²SCAN single point with Bader charges (8 atoms, 720 k-points): 28 s on 4 vCPUs (AMD EPYC)."]}}